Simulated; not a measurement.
{"what": "Modifying a surface, as before an etch: added F, on bare Au(111)", "coverage": "6 F atoms in the cell, which is 6.9 per nm², or 1/2 for each (1×1) cell of the unreconstructed face", "series": "The coverage changes, through 1, 3, 4, 6, 9, 12, 18 and 24 in the cell.", "method": "Plane-wave PAW DFT in our DFT code, with a smooth cutoff centred on 570 eV, a shifted 4×4 mesh, a dipole correction, and Gaussian smearing of 0.2 eV, extrapolated to zero. Slabs and gases were relaxed in r²SCAN+rVV10. RPBE and rev-vdW-DF2 are single points on the r²SCAN+rVV10 structures and lattice, and of those only rev-vdW-DF2 has dispersion. The cell keeps the untreated lattice, so a modified layer can be strained. Energies have no zero-point, thermal or spin–orbit terms, and none is a barrier. Each slab's energy had a search for lower electronic states, spin-polarised ones included. Each gas is the lowest of a few shapes, in each functional's own lowest spin, which needn't be the measured ground state.", "starting_surface": "Au₆₀, over 87.4 Å². The slab was cut from the bulk crystal, with 5 atomic layers. The lowest 2 are held at the bulk's places. It lacks any reconstruction that needs a larger cell or another number of atoms, which the real clean face can have.", "search": "Basin hopping with short anneals, on the learned potentials PET-MAD-XS and PET-MAD-S (1.6), which have no spin, tried 9,772 structures, with the added atoms on the surface, in its bonds and beneath it. From the lowest, 200 more were tried on another learned potential. In at least one round the lowest there didn't count, as part of its layer had come off or stood too high. The lowest structures on like materials, at a lower coverage (repeated at other sites) and with other added elements were also tried here, first on a learned potential. The structure shown was missed by this coverage's own search, and made from the lowest with another element in the added one's place. The surface's own atoms could move, but none was added or lost. A structure didn't count if a molecule had come off, if two like added atoms had bonded, if one lay among the held atoms, or if it stood over 6 Å above the starting top. DFT calculated 21 of them and relaxed 21, with PET-MAD-S choosing the optimiser's steps. DFT ranked them without spin, apart from the few that had a search for lower states. The lowest in this cell needn't be the real surface's form, nor one that it can reach.", "known_errors": "This kind's check against measurements passed for structures, and missed for energies and levels. In r²SCAN+rVV10, 25 bond lengths of adatoms on metals, Si and Ge were off by a mean 1.3% (0.03 Å), and the commonest site was right in all 30 layers, though for I on Ni(100) the lowest structure was a rebuilt one, and not the measured overlayer. It overbound H, O, Cl and I on metals by a mean 12% of the bond to the free atom (0.41 eV in 14 cases, against a mark of 8%), and by 28% in the four with a halogen. On those 14, rev-vdW-DF2 erred by 12% and RPBE by 5%. They take the lowest calculated coverage, which can be below the measured one. In r²SCAN+rVV10, eight changes of a work function, ionisation energy or electron affinity were off by a mean 38% (0.51 eV, against a mark of 25%), and 11 of 12 measured signs were right. The largest error was 87% (2.6 eV), for O on diamond, where the search found a rebuilt layer that the real surface needn't have. Against nine measured enthalpies of reactions among main-group gases, the bare electronic energies were off by a mean 2% (0.16 eV) in r²SCAN+rVV10, 8% in RPBE, 5% in rev-vdW-DF2 and 2% in HSE06. Against four of tungsten's fluorides, which also lack spin–orbit coupling, r²SCAN+rVV10 overbound by a mean 7% (0.9 eV). Removal energies haven't been checked against measurements, and aren't etch rates. They can jump by several eV between coverages, with how well the hole heals. Of about 1,600 whose remaining atoms another calculation also reached, a fifth were over 10% lower with the rest in its lowest known form. RPBE's removal energies can be far below the others'. In one test each on Si, TiN and HfO₂, relaxing the slabs in RPBE at its own volume raised them by 1, 5 and 19% (up to 0.65 eV), which closed under a fifth of that difference. A second search, twice as hard and from another seed, ended over 0.05 eV a cell above or below the first in 3 of 78 plain overlayers, and in 33 of 76 rebuilt layers. Those 33 differed by a median 3% of the mean reaction energy (0.04 eV), and four by over 10%. On the same structures and one k-point, VASP differed from our DFT code by a mean 0.7% in both 173 reaction energies (0.01 eV) and 100 removal energies (0.03 eV). Lower structures can still have been missed. A rebuilt layer's shift of levels depends on the structure that its search ended in, which all the methods share. In 76 such layers a second search moved it by a mean 22% (0.24 eV) in r²SCAN+rVV10, and by up to 2 eV, with a change of sign. It moved 78 plain overlayers' shifts by a mean 4%, and seven of those by 0.05 to 0.5 eV.", "lowest_structure_in_r²SCAN+rVV10": "Back bonds broken in the cell: 8. Added atoms that lie beneath a neighbour: 0. Atoms other than H, N, O, S and halogens that lie over 1.2 Å from the starting places that they best match: 1 Au (up to 5.0 Å; 1 lifted by over 1.5 Å, and at most 2.3). New bonds among the surface's own atoms: 1 Au–Au.", "reaction_energies_eV (negative is downhill)": [{"reaction": "1/2 F₂(g) → F(surface)", "mean_from_the_starting_surface": {"r²SCAN+rVV10": -1.86, "RPBE": -1.37, "rev-vdW-DF2": -1.65}, "methods_on_its_sign": "they agree", "mean_from_4_to_6_in_the_cell": {"r²SCAN+rVV10": -1.68, "RPBE": -1.53, "rev-vdW-DF2": -1.6}}, {"reaction": "F(g) → F(surface)", "mean_from_the_starting_surface": {"r²SCAN+rVV10": -2.72, "RPBE": -2.35, "rev-vdW-DF2": -2.83}, "methods_on_its_sign": "they agree"}, {"reaction": "HF(g) → F(surface) + 1/2 H₂(g)", "mean_from_the_starting_surface": {"r²SCAN+rVV10": 0.95, "RPBE": 1.33, "rev-vdW-DF2": 1.06}, "methods_on_its_sign": "they agree"}], "taking_off_an_atom": {"about": "The energy to take one atom of the surface into the gas, alone or with ligands from within 5 Å. PET-MAD-S ranked up to 12 unlike atoms that have enough within that reach, mostly with only their own and the nearest others, and DFT relaxed what the easiest of those left behind. That had no further search, so each value is an upper bound on its reaction's energy in this cell. A lone atom was taken from a modified site. Bonds and moves are net changes, since a like atom can drop into the hole. Only these products were tried.", "from_this_surface": [{"leaves_as": "Au(g)", "its_unpaired_electrons_in_r²SCAN+rVV10": 1, "energy_eV": {"r²SCAN+rVV10": 4.09, "RPBE": 2.45, "rev-vdW-DF2": 3.56}, "methods_on_the_sign": "they agree", "bonds_cut": {"Au–Au": 7, "Au–F": 1}, "net_bonds_gained_by_the_rest": {"Au–F": 1}, "atoms_tried": 11, "largest_move_of_the_rest_Å": 1.49}, {"leaves_as": "AuF(g)", "its_unpaired_electrons_in_r²SCAN+rVV10": 0, "energy_eV": {"r²SCAN+rVV10": 3.34, "RPBE": 2.07, "rev-vdW-DF2": 2.93}, "methods_on_the_sign": "they agree", "bonds_cut": {"Au–Au": 2, "Au–F": 2}, "net_bonds_gained_by_the_rest": {"Au–F": 1}, "its_ligands": "It had 1 of its 1 ligand already.", "atoms_tried": 12, "largest_move_of_the_rest_Å": 1.36}, {"leaves_as": "AuF₃(g)", "its_unpaired_electrons_in_r²SCAN+rVV10": 0, "energy_eV": {"r²SCAN+rVV10": 3.53, "RPBE": 1.67, "rev-vdW-DF2": 2.94}, "methods_on_the_sign": "they agree", "bonds_cut": {"Au–Au": 2, "Au–F": 4}, "net_bonds_gained_by_the_rest": {"Au–F": 1}, "its_ligands": "It had 2 of its 3 ligands, and took 1 from other atoms.", "atoms_tried": 12, "largest_move_of_the_rest_Å": 0.72}], "from_the_starting_surface": [{"leaves_as": "Au(g)", "its_unpaired_electrons_in_r²SCAN+rVV10": 1, "energy_eV": {"r²SCAN+rVV10": 4.62, "RPBE": 3.02, "rev-vdW-DF2": 4.09}, "methods_on_the_sign": "they agree", "bonds_cut": {"Au–Au": 9}, "atoms_tried": 1, "largest_move_of_the_rest_Å": 0.1}]}, "the_modified_layer": {"about": "All in r²SCAN+rVV10, as means over each group. For the surface's own atoms, two numbers are the values before and after the modification. Bonds are judged by distance. A back bond joins two of the starting surface's atoms, other than H and terminal groups, and counts as broken once it's 25% longer or another atom has gone into it. ICOHP (more negative for a stronger covalent bond, and not a bond energy) and the bond order ICOBI come from our DFT code's own, still provisional projection, and compare only between bonds of the same elements. Bader's charges are left out where their basins are in doubt. Löwdin's depend on the projection, and show only trends.", "added_atoms": [{"atoms": "6 F, bonded to 2 Au", "height_over_those_Å": 1.3, "Bader_charge_e": -0.6, "Löwdin_charge_e": -0.59, "F–Au": {"length_Å": 2.184, "range_Å": [1.97, 2.41], "ICOHP_eV": -1.51, "ICOBI": 0.21}}], "lowest_and_highest_added_atom_over_the_starting_top_Å": [1.2, 2.29], "mean_distance_to_the_nearest_like_added_atom_Å": {"F": 3.21}, "the_surface's_atoms": [{"atoms": "10 Au, bonded to 1 F of the added atoms", "rise_Å": -0.07, "Bader_charge_e": [-0.03, 0.24], "change_of_Löwdin_charge_e": 0.26, "back_bonds_an_atom": {"before": 9.0, "kept": 8.5, "broken": 0.5}, "kept_back_bonds": {"to": "Au", "length_Å": [2.907, 2.88], "ICOHP_eV": [-0.67, -0.69], "ICOBI": [0.106, 0.111]}}, {"atoms": "1 lifted Au, bonded to 2 F of the added atoms", "rise_Å": 2.28, "Bader_charge_e": [-0.04, 0.72], "change_of_Löwdin_charge_e": 0.62, "back_bonds_an_atom": {"before": 9.0, "kept": 1.0, "broken": 8.0, "new": {"Au": 1.0}}, "kept_back_bonds": {"to": "Au", "length_Å": [2.899, 2.82], "ICOHP_eV": [-0.74, -0.61], "ICOBI": [0.12, 0.104]}}], "broken_back_bonds_in_the_cell": 8}, "levels_eV": {"work_function_before_and_after": {"r²SCAN+rVV10": [5.27, 6.83], "RPBE": [4.99, 6.49], "rev-vdW-DF2": [5.44, 6.89]}, "its_change": {"r²SCAN+rVV10": 1.56, "RPBE": 1.5, "rev-vdW-DF2": 1.45}}, "other_structures": {"others_that_r²SCAN+rVV10_relaxed_to_within_0.01_to_0.2_eV_a_cell": 5, "some_with_other_sites_or_bonds (which needn't be the next lowest)": [{"r²SCAN+rVV10_energy_above_this_one_eV_a_cell": 0.09, "added_atoms": "4 F bonded to 2 Au; 2 F bonded to 3 Au, in an fcc hollow. Broken bonds of the surface's own: 0."}, {"r²SCAN+rVV10_energy_above_this_one_eV_a_cell": 0.1, "added_atoms": "5 F bonded to 2 Au; 1 F bonded to 3 Au. Broken bonds of the surface's own: 6."}]}, "structure": {"about": "Relaxed in r²SCAN+rVV10, in Cartesian Å, and without its 36 deepest atoms.", "cell": [[10.044, 0.0, 0.0], [-5.022, 8.698, 0.0], [0.0, 0.0, 29.0]], "added": ["F 6.03 5.89 13.77", "F 2.09 5.86 13.73", "F -0.52 2.84 13.02", "F -0.02 8.61 12.70", "F 2.25 1.42 12.69", "F 5.13 2.95 12.68"], "others": ["Au 4.07 5.87 13.75", "Au -0.91 4.42 11.48", "Au -0.99 7.16 11.44", "Au 6.76 0.00 11.44", "Au 6.61 5.71 11.44", "Au 9.21 1.32 11.41", "Au 1.57 5.85 11.40", "Au -3.43 8.53 11.39", "Au 4.13 7.23 11.38", "Au 1.63 3.02 11.37", "Au 4.07 4.39 11.35", "Au 6.79 2.83 11.33", "Au -1.70 5.77 9.14", "Au 3.35 0.01 9.11", "Au 3.35 2.83 9.11", "Au 3.31 8.70 9.10", "Au 5.79 1.41 9.09", "Au 0.83 4.33 9.09", "Au 8.36 2.87 9.08", "Au 0.80 7.25 9.08", "Au 0.85 1.43 9.07", "Au 5.86 7.22 9.07", "Au 5.82 4.31 9.06", "Au 3.31 5.76 9.04"]}, "run_times": ["r²SCAN+rVV10 relaxation of the starting surface in our DFT code, with other functionals' single points (60 atoms): 2,122 s on 16 vCPUs (Intel Xeon).", "r²SCAN+rVV10 relaxations of a gas in our DFT code, with other functionals' single points, 7 runs (1 to 4 atoms): 29 to 3,376 s each on 8 vCPUs (AMD EPYC, AMD EPYC 9755).", "relaxations with the treatment undone, on the learned potential PET-MAD-S (1.6): 23 s on 32 vCPUs (AMD EPYC).", "r²SCAN+rVV10 relaxations of the surfaces that products leave behind, in our DFT code, with other functionals' single points, 2 runs (59 to 64 atoms): 1,053 to 4,495 s each on 32 vCPUs (AMD EPYC, Intel Xeon 6975P-C).", "basin hopping on the learned potentials PET-MAD-XS and PET-MAD-S (1.6), 2 runs (66 atoms): 720 to 809 s each on 16 vCPUs (Intel Xeon).", "random changes to structures, with no calculation: 4 s on 4 vCPUs (AMD EPYC).", "relaxations with a learned potential, and not DFT, 4 runs (66 atoms): 1 to 30 s each on one shared H100.", "r²SCAN+rVV10 relaxations of a coverage's candidates in our DFT code, with other functionals' single points, 2 runs (66 atoms): 1,634 to 5,009 s each on 32 vCPUs (AMD EPYC, AMD EPYC 9755)."]}